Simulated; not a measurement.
{"formula": "V2F7", "space_group": "C2/c", "property": "altermagnetism and spin splitting", "method": {"name": "r²SCAN+U (U = 1 eV on V)", "program": "dft", "known_error": "Its classing of a given order agreed with a second analysis for all 137 antiferromagnets in our tests, and r²SCAN overstated the largest splitting by 40% in the one metal that we set against photoemission (Yang et al., arXiv:2405.12575)."}, "notes": ["A mean splitting is over a k-mesh with points where symmetry allows no splitting, which in our tests made it typically 5% too low, and can hide most of a small one.", "The remaining notes are on the crystal's structure and ground state.", "In our tests on five chlorides and bromides, the gap in r²SCAN with a U was up to 1.5 eV too narrow. We have tested no fluoride, whose gap may be several eV too narrow.", "r²SCAN+U can choose the wrong magnetic order, or give one to a crystal that really has none.", "With a U, an order of the d orbitals can distort a crystal far more than it really does."], "structure": {"cell": {"a": 12.975, "b": 6.544, "c": 7.307, "beta": 123.98}, "sites": [["V", "4a", 0, 0, 0], ["V", "4c", 0.25, 0.25, 0], ["F", "4e", 0, 0.0992, 0.25], ["F", "8f", 0.1229, 0.2018, 0.0545], ["F", "8f", 0.1312, 0.1923, 0.6933], ["F", "8f", 0.2098, 0.4932, 0.4532]], "relaxed_in": "r²SCAN+U (U = 1 eV on V)", "starting_structure": "a calculated one from the Materials Project"}, "values": {"is_altermagnet": true, "largest_spin_moment_within_a_sphere_μB": 1.52, "wave_type": "d", "mean_splitting_in_the_top_1_eV_of_filled_states_eV": 0.028, "mean_splitting_in_the_bottom_1_eV_of_empty_states_eV": 0.018, "largest_splitting_in_those_filled_states_eV": 0.116, "is_clearly_below_other_sorts_of_order": true, "best_other_order_less_best_altermagnet_meV_per_magnetic_atom": 0.8}, "ground_state": {"method": "r²SCAN+U", "program": "dft", "energy_above_hull_meV_per_atom": 7, "magnetic_order": "antiferromagnetic"}, "notes_on_the_results": {"notes": ["In the calculated order, spins are opposed in half of the V1–V2 pairs at 3.64 Å and in all of the V1–V1 pairs at 3.65 Å. An element's sites are numbered as they come in the structure. The real crystal's pattern can be another.", "It is an altermagnet, of d-wave type. No translation or inversion takes one spin's atoms to the other's, but a twofold rotation does. So the two spins' bands are split, with a sign that changes across two surfaces through Γ. Of the orders that were searched, the best that isn't an altermagnet lies 0.8 meV per V higher. That compares the best order of each sort on the structure and k-points of the search's rougher runs, and so leaves out what each gains by relaxing. An order that alternates from cell to cell is no altermagnet. For each of the 5 distinct ways to double the cell, the one that is most like this order was also run, with no atom moved from this order's own relaxed structure. The lowest of those, which alternates across the (2 0 −1) planes, lies 2.3 meV per V higher. The energy that is given for the best other order counts the lowest of the doubled cells too.", "The splittings leave out spin–orbit coupling, and are between each band and the same band of the other spin at its k-point. The largest splitting found in the top 1 eV of the filled states is 0.12 eV, between −0.12 and −0.01 eV from the valence top, at the zone-boundary point k = (0.5, 0.5, −0.5). Bands are paired in order of energy, which understates a splitting where they cross. Here k is in the reciprocal axes of the conventional cell.", "Its class and wave type belong to the distorted crystal, and can be others in space group Imma, with which the relaxation began.", "The remaining notes are on the crystal's structure and ground state.", "The crystal's relaxation began in space group Imma with 18 atoms in the primitive cell, and didn't keep that symmetry."]}, "run_times": {"this_property": ["r²SCAN+U single point, 6 runs (spin-polarised): from 23 s (18 atoms, 128 k-points) to 2.2 min (36 atoms, 64 k-points) on 16 vCPUs (AMD EPYC), summing to 6.6 min."]}}